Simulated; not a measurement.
{"formula": "C11H7O3Re", "space_group": "P-1", "property": "effective masses", "method": {"name": "r²SCAN+rVV10 without spin–orbit coupling or phonons, as the bare bands' conductivity masses, averaged over each edge's carriers at 300 K", "program": "The DFT code and BoltzTraP2 26.3.1"}, "notes": ["A carrier's mass is the harmonic mean over directions.", "The distance to the next band is the least at one k-point, among the states within 0.1 eV of the edge.", "A density-of-states mass gives the effective density of states at 300 K, and can lie under the conductivity mass where a band isn't parabolic.", "Spin–orbit coupling on its heavy atoms can change the masses markedly.", "Values are capped at 50 mₑ. A heavier mass is only rough, and the interpolation's noise can make it far too light.", "Coordinates of k are in the reciprocal axes of the conventional cell.", "The remaining notes are on the crystal's structure and ground state.", "In a crystal of molecules, the gap in r²SCAN+rVV10 was typically 35 to 45% narrower than by G₀W₀ in our tests."], "structure": {"cell": {"a": 5.925, "b": 6.709, "c": 12.214, "alpha": 94.84, "beta": 90.42, "gamma": 100.72}, "sites": [["Re", "2i", 0.1657, 0.4628, 0.2885], ["H", "2i", 0.0949, 0.8145, 0.959], ["H", "2i", 0.099, 0.7341, 0.4877], ["H", "2i", 0.1908, 0.4534, 0.9358], ["H", "2i", 0.2513, 0.2123, 0.8999], ["H", "2i", 0.2705, 0.3927, 0.6466], ["H", "2i", 0.4513, 0.9157, 0.0925], ["H", "2i", 0.4622, 0.8769, 0.3664], ["C", "2i", 0.0264, 0.3016, 0.7816], ["C", "2i", 0.0671, 0.7746, 0.7322], ["C", "2i", 0.0992, 0.3319, 0.6721], ["C", "2i", 0.116, 0.3027, 0.8967], ["C", "2i", 0.0958, 0.7936, 0.046], ["C", "2i", 0.0969, 0.7369, 0.3993], ["C", "2i", 0.2116, 0.7907, 0.2237], ["C", "2i", 0.281, 0.8438, 0.114], ["C", "2i", 0.2923, 0.8104, 0.3347], ["C", "2i", 0.3276, 0.3401, 0.3914], ["C", "2i", 0.3453, 0.3653, 0.1743], ["O", "2i", 0.2213, 0.9098, 0.7444], ["O", "2i", 0.4286, 0.2696, 0.4549], ["O", "2i", 0.4569, 0.3167, 0.1031]], "relaxed_in": "r²SCAN+rVV10", "starting_structure": "a measured one from the Crystallography Open Database"}, "values": {"electron_mass_mₑ": 9.0, "electron_masses_by_direction_mₑ": {"at 4° from a": 5.8, "at 5° from the normal to the ac plane": 7.5, "at 4° from the normal to the ab plane": 36}, "electron_density_of_states_mass_mₑ": 6.4, "effective_density_of_conduction_states_at_300_K_per_cm3": 4.1e+20, "conduction_bottom_at": "zone-boundary point k = (0.5, −0.5, 0.5)", "distance_to_the_next_conduction_band_eV": 0.08, "hole_mass_mₑ": 6.4, "hole_masses_by_direction_mₑ": {"at 5° from [01−1]": 2.8, "at 27° from [011]": 11, "normal to the bc plane": "over 50"}, "hole_density_of_states_mass_mₑ": 9.0, "effective_density_of_valence_states_at_300_K_per_cm3": 6.8e+20, "valence_top_at": "near k = (0.3, −0.45, 0.53)", "distance_to_the_next_valence_band_eV": 0.01}, "ground_state": {"method": "r²SCAN+rVV10", "program": "dft", "energy_above_hull_meV_per_atom": 266, "magnetic_order": "none"}, "notes_on_the_results": {"notes": ["The valence band comes within 0.02 eV of its top at the zone-boundary point k = (0.5, −0.5, 0.5) too.", "Holes, whose edge lies at a point near k = (0.3, −0.45, 0.53): 2.75 mₑ at 5° from [01−1], 11.1 at 27° from [011] and 70 normal to the bc plane, with a harmonic mean of 6.41. Their band comes within 0.02 eV of that edge at the zone-boundary point k = (0.5, −0.5, 0.5), where the gap counts as direct. Their density-of-states mass, with all bands and valleys, is 9.04 mₑ. At the edge's own wavevector, the next band lies 0.18 eV lower. Among the states within 0.1 eV of the edge, that vertical distance falls to about 0.01 eV.", "The remaining notes are on the crystal's structure and ground state.", "Its volume ends 6% smaller than in the measured structure from which it began. The calculation leaves out thermal and zero-point expansion."], "on_the_method": {"known_error": "We have no test on crystals of molecules or on bands as narrow as its electrons' and holes', whose masses depend strongly on the functional, and whose real carriers often hop as small polarons."}}, "run_times": {"this_property": ["r²SCAN+rVV10 single point with band energies, 6 runs (44 atoms, 24 k-points): from 10 s (bands at 1 k-point) to 76 s (bands at 320 k-points) on 16 vCPUs (Intel Xeon), summing to 4.2 min.", "BoltzTraP2, band interpolation and Boltzmann transport (44 atoms, 12 bands, 508 irreducible k-points): 9 s on 4 vCPUs (AMD EPYC).", "Together these used 68 vCPU-minutes."]}}